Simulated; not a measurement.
{"material": "P4₂/mnm MgF₂(101) on Fm-3m Rh(111)", "what": "A dielectric film's permittivity, and the inverse capacitance of its ideal interface, calculated in r²SCAN+rVV10", "check_against_measurements": "The interface capacitance from this method failed its check against measurements, so it is only an ideal, abrupt interface's and shouldn't be taken for a real device's. On six measured capacitors it did worse than guessing, being about 60 m²/F too low for two of amorphous Al₂O₃, for which sapphire stood in, and from 7 too low to 9 too high for the others. The permittivities were far better than guessing, but also missed the bars that were set beforehand: the static one through a few crystals with soft modes, and the electronic one narrowly.", "cell": {"method": "Both lattices are from r²SCAN+rVV10 in VASP, and the electrode is strained to fit the film. This is the pair's smallest fit, whose faces needn't be those that would grow. The learned potential PET-MAD, with D3's dispersion, relaxed 32 placings and chose the endings and how the two lie. r²SCAN+rVV10 in our DFT code then relaxed the stack to 0.01 eV/Å, within any symmetry that it nearly had, and with the electrode's last 3 Å held where that potential left it. The DFT runs have no spin. It wasn't searched for unstable modes, and nothing tests whether the two would react.", "film": {"bulk_lattice_lengths_A": [4.586, 4.586, 3.027], "atoms": 54, "thickness_between_outer_atoms_A": 21.7, "plane_at_the_interface_before_relaxing": "2 F"}, "electrode": {"bulk_lattice_lengths_A": [3.795, 3.795, 3.795], "atoms": 20, "thickness_between_outer_atoms_A": 8.6, "plane_at_the_interface_before_relaxing": "4 Rh", "strain_in_the_plane": "+2.4% and −1.3%"}, "shortest_distance_across": "2.26 Å, from the electrode's Rh to the film's F"}, "definitions": "The permittivity is along the film's normal. For a film of thickness t, 1/C per area is t/(ε ε₀) plus this one interface's inverse capacitance, and a capacitor's other interface adds its own. t counts from where the film would begin if all its atoms had the density of its middle, and each Å by which that plane is moved into the film adds 11.29/ε m²/F. A negative value only means that the film acts thinner than t. The added oxide thickness is the same quantity in Å of SiO₂. The electrode's imperfect screening is included. A small part of that, the Fermi level's rise within its bands, was worked out from its levels outside the program. Here t counts from 1.63 Å above the electrode's highest atom. Our DFT code's own output counts t from the input's dielectric_boundary, midway between the two sides, and lacks that small part, so it prints another value.", "with_relaxed_ions": {"method": "r²SCAN+rVV10, on 6×5 k-points with 0.15 eV of Gaussian smearing. A charged sheet over the film draws in 3×10¹² electrons per cm², and the values come from a straight line through the potential's change in the film. The ions relax in its field, at 0 K, with the film free along its normal and in shear but clamped in its plane. Constant forces cancel those that the first relaxation left.", "program": "Our DFT code (PAW, 500 eV)", "known_error": "The permittivity was a median of 4% from measurements at room temperature, on 39 crystals, but four of the five measured above 30 came out 18 to 110% too high. The inverse capacitance failed its check, and in trials on about 40 stacks a thicker film, a tighter relaxation or an electrode's finer k-mesh moved it by up to 0.8 m²/F, but for one that then fell into another structure.", "errors_from_the_lines_bend_and_any_leak_alone": {"permittivity": 0.008, "inverse_capacitance_m2_per_F": 0.05}, "static_permittivity": 4.81, "inverse_interface_capacitance_m2_per_F": -2.4, "added_oxide_thickness_A": -0.8}, "with_frozen_ions": {"method": "r²SCAN+rVV10, on 6×5 k-points with 0.15 eV of Gaussian smearing. A charged sheet over the film draws in 3×10¹² electrons per cm², and the values come from a straight line through the potential's change in the film. The ions are frozen.", "program": "Our DFT code (PAW, 500 eV)", "known_error": "The permittivity was 5% too high on average, against 36 measured crystals. This inverse capacitance wasn't compared with measurements. A k-mesh twice as fine moved it by up to 0.3 m²/F on ten electrodes. VASP repeated it within 0.5 on five of the six stacks that had a value in both codes.", "errors_from_the_lines_bend_and_any_leak_alone": {"permittivity": 0.0004, "inverse_capacitance_m2_per_F": 0.02}, "electronic_permittivity": 1.98, "inverse_interface_capacitance_m2_per_F": 0.4, "added_oxide_thickness_A": 0.1}, "bulk_crystal": {"method": "The dielectric response of the film's bulk crystal in r²SCAN+rVV10, along the film's normal, at 0 K and in a fixed cell", "program": "our DFT code", "known_error": "Against measurements, the electronic value was 5% too high on average (41 crystals). The static one was a median of 5% off (43), but up to 60% too high where a mode is soft, and over three times too high in rutile.", "pressure_at_this_lattice_GPa": 1.2, "static_permittivity": 4.72, "electronic_permittivity": 1.98}, "structure": {"about": "As relaxed above. The first 54 atoms are the film's.", "cell_in_the_plane_A": [[4.586, 0.0], [0.0, 5.495]], "symbols": "F F Mg Mg F F F F Mg Mg F F F F Mg Mg F F F F Mg Mg F F F F Mg Mg F F F F Mg Mg F F F F Mg Mg F F F F Mg Mg F F F F Mg Mg F F Rh Rh Rh Rh Rh Rh Rh Rh Rh Rh Rh Rh Rh Rh Rh Rh Rh Rh Rh Rh", "positions_A": "1.39 1.12 38.61; 0.91 3.87 38.61; 0.13 2.33 37.84; 2.17 5.08 37.84; 3.19 3.43 37.17; 3.70 0.68 37.17; 1.41 4.95 36.05; 0.89 2.20 36.05; 4.56 0.59 35.34; 2.32 3.34 35.34; 3.18 1.74 34.58; 3.70 4.48 34.58; 1.42 3.29 33.56; 0.88 0.54 33.56; 0.01 4.43 32.80; 2.29 1.68 32.80; 3.19 0.08 32.03; 3.70 2.83 32.03; 1.40 1.61 31.02; 0.90 4.36 31.02; 0.00 2.76 30.25; 2.30 0.01 30.25; 3.19 3.91 29.49; 3.69 1.16 29.49; 1.40 -0.06 28.48; 0.90 2.69 28.48; 0.00 1.09 27.71; 2.30 3.84 27.71; 3.19 2.24 26.94; 3.69 4.99 26.94; 1.40 3.77 25.94; 0.90 1.02 25.94; 0.00 4.92 25.17; 2.30 2.17 25.17; 3.19 0.57 24.40; 3.69 3.32 24.41; 1.40 2.10 23.39; 0.89 4.85 23.39; 0.00 3.25 22.63; 2.30 0.50 22.63; 3.18 4.39 21.87; 3.71 1.64 21.87; 1.42 0.44 20.84; 0.88 3.19 20.84; 4.59 1.58 20.09; 2.30 4.33 20.09; 3.16 2.71 19.35; 3.72 -0.04 19.35; 1.41 4.26 18.28; 0.89 1.51 18.28; 4.58 5.38 17.56; 2.31 2.63 17.56; 3.22 1.07 16.90; 3.67 3.82 16.90; 0.48 1.09 6.00; 3.52 1.09 8.13; 4.26 2.46 10.31; 0.41 1.08 12.49; 3.46 1.09 14.64; 0.48 3.84 6.00; 3.52 3.84 8.13; 4.27 5.21 10.31; 0.42 3.84 12.48; 3.47 3.84 14.64; 2.78 2.46 6.00; 1.23 2.46 8.13; 1.97 3.84 10.30; 2.71 2.47 12.48; 1.17 2.47 14.60; 2.78 5.21 6.00; 1.23 5.21 8.13; 1.97 1.09 10.30; 2.72 5.21 12.47; 1.17 5.21 14.60"}, "run_times": ["structure search with the learned potential PET-MAD and D3 (74 atoms): 119 s on 16 vCPUs (AMD EPYC).", "r²SCAN+rVV10 relaxation of the stack in our DFT code (74 atoms): 176 s on 16 vCPUs (AMD EPYC).", "r²SCAN+rVV10 gating of the stack with frozen ions in our DFT code (74 atoms): 263 s on 16 vCPUs (AMD EPYC).", "r²SCAN+rVV10 gating of the stack with relaxed ions in our DFT code (74 atoms): 786 s on 32 vCPUs (AMD EPYC).", "r²SCAN+rVV10 dielectric response of the bulk crystal in our DFT code (6 atoms): 23 s on 16 vCPUs (AMD EPYC)."]}